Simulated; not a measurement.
{"formula": "Cs2BiInCl6", "space_group": "P2_1/c", "property": "orbital make-up of the electronic states", "method": {"name": "r²SCAN+rVV10, with Löwdin's projections of the states", "program": "our DFT code", "known_error": "In our tests on 61 crystals, our DFT code and VASP agreed within 0.05 eV on a centre and 1 point on a share nine times in ten, but another choice of orbitals often changes a share by 10 to 60% of itself, and typically moves a centre by 0.1 eV, or by 0.3 for an early metal's d and 0.7 for a metal's p."}, "notes": ["Our DFT code projects the states on free atoms' orbitals, made orthogonal by Löwdin's method, and our own script averages over energy, so counts and shares are approximate.", "A shell's centre is the mean energy of the middle 80% of its filled states, over all its element's atoms, and its marks are the means around their 10% and 90% points. Its count includes its share of the bonds, so a formally empty shell has one too.", "Energies are from the valence-band top, and states are counted down to −17 eV. A shell may have gaps between its marks, so its centre is a mean and needn't be a level. Weight in a distant band can pull a mark far out, and the centre too.", "The shares of the highest filled and the lowest empty state are means over any states that are degenerate with them. Those within 0.3 eV can differ, since a flatter band nearby can outweigh that state.", "The rest of the states lies in shells that aren't named, such as most elements' outer s, or in no orbital, as between the atoms. Most metals' empty p shells aren't projected on, so their neighbours' counts and shares take in part of that weight.", "The empty d shell of Cs isn't projected on, so the other atoms' shares take in part of that weight.", "These states are calculated without spin–orbit coupling, which would split Bi 6p, Cs 5p and In 5p, and could mix or swap the make-up of the band edges.", "The remaining notes are on the crystal's structure and ground state.", "Without spin–orbit coupling, the gap in r²SCAN+rVV10 of a compound of Pb, Bi or Po can be far wider than the real one, as it is in PbTe and Bi₂Te₃.", "With spin–orbit coupling a gap in r²SCAN+rVV10 is usually too narrow, so it needn't be nearer the real one than the gap without."], "values": {"filled_shells": {"Cs 5p": {"electrons_per_atom": 6.0, "centre_eV": -8.49, "lower_mark_eV": -8.5, "upper_mark_eV": -8.4}, "Bi 6s": {"electrons_per_atom": 2.0, "centre_eV": -10.69, "lower_mark_eV": -14.7, "upper_mark_eV": -3.3}, "Bi 6p": {"electrons_per_atom": 1.9, "centre_eV": null, "lower_mark_eV": null, "upper_mark_eV": -3.2}, "In 5s": {"electrons_per_atom": 1.9, "centre_eV": -2.83, "lower_mark_eV": -6.0, "upper_mark_eV": -0.7}, "In 5p": {"electrons_per_atom": 0.9, "centre_eV": null, "lower_mark_eV": null, "upper_mark_eV": -3.1}, "Cl 3p": {"electrons_per_atom": 5.6, "centre_eV": -3.59, "lower_mark_eV": -5.2, "upper_mark_eV": -2.9}}, "shares_within_0.3_eV_of_the_valence_band_top_percent": {"Cl 3p": 44, "In 5s": 41, "Bi 6s": 6, "Bi 6p": 3, "In 5p": 2, "the rest": 4}, "shares_within_0.3_eV_of_the_conduction_band_bottom_percent": {"Bi 6p": 48, "In 5p": 30, "Cl 3p": 10, "the rest": 13}, "shares_of_the_highest_filled_state_percent": {"Cl 3p": 47, "In 5s": 42, "Bi 6s": 7, "the rest": 3}, "shares_of_the_lowest_empty_state_percent": {"Bi 6p": 47, "In 5p": 34, "Cl 3p": 7, "the rest": 12}}, "structure": {"cell": {"a": 7.581, "b": 8.136, "c": 13.52, "beta": 123.65}, "sites": [["Cs", "4e", 0.2705, 0.0631, 0.748], ["Bi", "2a", 0, 0, 0], ["In", "2d", 0.5, 0, 0.5], ["Cl", "4e", 0.1792, 0.0083, 0.2382], ["Cl", "4e", 0.2147, 0.7168, 0.0308], ["Cl", "4e", 0.3268, 0.1837, 0.0315]], "relaxed_in": "r²SCAN+rVV10", "starting_structure": "a calculated one from the Alexandria database"}, "ground_state": {"method": "r²SCAN+rVV10", "program": "our DFT code", "energy_above_hull_meV_per_atom": 96, "magnetic_order": "none"}, "notes_on_the_results": {"notes": ["Part of Bi 6p lies far down, among the s bands, which pull its lower mark down to −16.0 eV, and can pull its centre too, which comes out at −6.45 eV, so neither is given as a value.", "Part of In 5p lies far down, among the s bands, which pull its lower mark down to −16.0 eV, and can pull its centre too, which comes out at −6.98 eV, so neither is given as a value.", "The highest energy at which Cs 5p holds most of the states is −8.39 eV, and the next band begins 2.20 eV above that."]}, "run_times": {"this_property": ["Our DFT code, r²SCAN+rVV10 single point with density of states (20 atoms, 36 k-points, 280-point k-mesh for the density of states): 89 s on 16 vCPUs (Intel Xeon)."]}}